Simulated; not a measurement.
{"formula": "Tl2Pb3ZrSe6", "space_group": "C2/m", "property": "orbital make-up of the electronic states", "method": {"name": "r²SCAN+rVV10, with Löwdin's projections of the states", "program": "our DFT code", "known_error": "In our tests on 61 crystals, our DFT code and VASP agreed within 0.05 eV on a centre and 1 point on a share nine times in ten, but another choice of orbitals often changes a share by 10 to 60% of itself, and typically moves a centre by 0.1 eV, or by 0.3 for an early metal's d and 0.7 for a metal's p."}, "notes": ["Our DFT code projects the states on free atoms' orbitals, made orthogonal by Löwdin's method, and our own script averages over energy, so counts and shares are approximate.", "A shell's centre is the mean energy of the middle 80% of its filled states, over all its element's atoms, and its marks are the means around their 10% and 90% points. Its count includes its share of the bonds, so a formally empty shell has one too.", "Energies are from the valence-band top, and states are counted down to −17 eV. A shell may have gaps between its marks, so its centre is a mean and needn't be a level. Weight in a distant band can pull a mark far out, and the centre too.", "The shares of the highest filled and the lowest empty state are means over any states that are degenerate with them. Those within 0.3 eV can differ, since a flatter band nearby can outweigh that state.", "The rest of the states lies in shells that aren't named, such as most elements' outer s, or in no orbital, as between the atoms. Most metals' empty p shells aren't projected on, so their neighbours' counts and shares take in part of that weight.", "These states are calculated without spin–orbit coupling, which would split Pb 6p, Se 4p and Tl 6p, and could mix or swap the make-up of the band edges.", "The remaining notes are on the crystal's structure and ground state.", "The ground state's two gaps alone don't show whether spin–orbit coupling has inverted the bands.", "Without spin–orbit coupling, the gap in r²SCAN+rVV10 of a compound of Pb, Bi or Po can be far wider than the real one, as it is in PbTe and Bi₂Te₃.", "With spin–orbit coupling a gap in r²SCAN+rVV10 is usually too narrow, unless the bands are inverted, so it needn't be nearer the real one than the gap without."], "values": {"filled_shells": {"Tl 6s": {"electrons_per_atom": 1.9, "centre_eV": -4.67, "lower_mark_eV": -6.2, "upper_mark_eV": -0.8}, "Tl 6p": {"electrons_per_atom": 1.1, "centre_eV": null, "lower_mark_eV": null, "upper_mark_eV": -1.6}, "Pb 6s": {"electrons_per_atom": 1.9, "centre_eV": -7.76, "lower_mark_eV": -9.7, "upper_mark_eV": -2.1}, "Pb 6p": {"electrons_per_atom": 1.6, "centre_eV": null, "lower_mark_eV": null, "upper_mark_eV": -1.6}, "Zr 4d": {"electrons_per_atom": 2.6, "centre_eV": null, "lower_mark_eV": null, "upper_mark_eV": -0.9}, "Se 4p": {"electrons_per_atom": 4.6, "centre_eV": -2.68, "lower_mark_eV": -5.2, "upper_mark_eV": -1.1}}, "shares_within_0.3_eV_of_the_valence_band_top_percent": {"Se 4p": 68, "Tl 6s": 17, "Pb 6s": 5, "Zr 4d": 4, "Pb 6p": 3, "Tl 6p": 1, "the rest": 2}, "shares_within_0.3_eV_of_the_conduction_band_bottom_percent": {"Pb 6p": 47, "Tl 6p": 18, "Se 4p": 9, "Zr 4d": 9, "the rest": 16}, "shares_of_the_highest_filled_state_percent": {"Se 4p": 73, "Tl 6s": 18, "Pb 6s": 4, "Pb 6p": 3, "the rest": 2}, "shares_of_the_lowest_empty_state_percent": {"Pb 6p": 44, "Tl 6p": 27, "Se 4p": 12, "the rest": 17}}, "structure": {"cell": {"a": 7.668, "b": 13.249, "c": 7.2, "beta": 110.54}, "sites": [["Tl", "4g", 0, 0.1706, 0], ["Pb", "2c", 0, 0, 0.5], ["Pb", "4h", 0, 0.3397, 0.5], ["Zr", "2b", 0, 0.5, 0], ["Se", "4i", 0.2858, 0, 0.2416], ["Se", "8j", 0.2245, 0.3557, 0.2346]], "relaxed_in": "r²SCAN+rVV10", "starting_structure": "a calculated one from the Alexandria database"}, "ground_state": {"method": "r²SCAN+rVV10", "program": "our DFT code", "energy_above_hull_meV_per_atom": 42, "magnetic_order": "none"}, "notes_on_the_results": {"notes": ["Part of Tl 6p lies far down, among the s bands, which pull its lower mark down to −13.1 eV, and can pull its centre too, which comes out at −5.13 eV, so neither is given as a value.", "Part of Pb 6p lies far down, among the s bands, which pull its lower mark down to −12.2 eV, and can pull its centre too, which comes out at −4.11 eV, so neither is given as a value.", "Part of Zr 4d lies far down, among the s bands, which pull its lower mark down to −8.9 eV, and can pull its centre too, which comes out at −2.97 eV, so neither is given as a value."]}, "run_times": {"this_property": ["Our DFT code, r²SCAN+rVV10 single point with density of states (12 atoms, 5×5×5 k-mesh, 9×9×9 k-mesh for the density of states): 49 s on 16 vCPUs (Intel Xeon)."]}}